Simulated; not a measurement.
{"formula": "Ca3Au2In9", "space_group": "Immm", "property": "optical response and colour of a metal", "method": {"name": "r²SCAN", "program": "dft", "known_error": "In our tests on 21 metals, its reflectance near 633 nm missed the measured one by 4 percentage points in the median, but by 19 to 28 in copper, TiN and AuAl₂, and in an earlier test by 38 in VN."}, "notes": ["The spectrum is that of independent particles, without local fields or spin–orbit coupling. The free electrons' damping isn't calculated, but taken as 0.1 eV. The transitions between bands are smeared by 0.1 eV, and their lifetimes, which would smooth peaks and dips, are left out.", "A reflectance is a flat surface's at normal incidence, and the colour is that of its mirror reflection in daylight. They and ε are means over polarisations. The film is free-standing and has that mean ε, and the sunlight is AM1.5G. The sphere is far smaller than the wavelength, and a value for a range is a mean over photon energy.", "The lowest plasmon is taken as the first energy at which ε₁ rises through zero with an ε₂ under 2, or under 5 if that zero is sharp. The strongest peak of energy loss can lie far higher. Over 8 eV ε₁ often grazes zero, so the plasmon can be many eV wide, and another zero could have counted. Its energy hasn't been tested against measurement."], "structure": {"cell": {"a": 4.672, "b": 11.062, "c": 13.436}, "sites": [["Ca", "2a", 0, 0, 0], ["Ca", "4i", 0, 0, 0.3092], ["Au", "4h", 0, 0.1805, 0.5], ["In", "2d", 0.5, 0, 0.5], ["In", "8l", 0, 0.2858, 0.1393], ["In", "8l", 0, 0.3704, 0.351]], "relaxed_in": "r²SCAN", "starting_structure": "a calculated one from the Alexandria database"}, "values": {"unscreened_plasma_energy_of_free_electrons_eV": 4.1, "least_unscreened_plasma_energy_over_polarisations_eV": 3.71, "polarisation_of_plasmon_and_onset": "along a", "lowest_plasmon_eV": 11.59, "interband_onset_eV": null, "reflectance_percent": {"450 nm": 67, "550 nm": 66, "633 nm": 65, "650 nm": 66}, "permittivity_at_633_nm": {"ε1": -8.8, "ε2": 27}, "interband_ε2": {"0.5 eV": 65, "0.75 eV": 63, "1 eV": 51, "1.25 eV": 38, "1.5 eV": 37, "2 eV": 26, "3 eV": 13, "5 eV": 4.1}, "plasmonic_quality_−ε1/ε2_at_633_nm": 0.32, "colour_CIELAB": {"L*": 85, "a*": 0, "b*": -1, "C*": 1}, "sunlight_absorbed_by_an_opaque_piece_percent": 33, "daylight_through_a_10_nm_film_percent": 16, "width_of_hyperbolic_range_eV": 0.0, "absorption_of_a_small_sphere_in_water_um2_per_um3": {"400 to 700 nm": 12, "700 to 1350 nm": 3.6}, "mean_interband_ε2_from_800_to_2500_nm": 50}, "ground_state": {"method": "r²SCAN", "program": "dft", "energy_above_hull_meV_per_atom": 58, "magnetic_order": "none"}, "notes_on_the_results": {"notes": ["The free electrons' plasma energy is 4.10 eV (4.6 along a, 4.0 along b and 3.7 along c). The plasmon is given for light polarised along a, where the crystal conducts best. That polarisation's ε₁ first rises through zero at 1.19 eV, but with an ε₂ of 25 that is too damped to count as a plasmon. The lowest zero that is sharp, or has little loss, is the plasmon at 11.59 eV.", "For light polarised along a, the ε₂ of the transitions between bands is already over 1 at 0.3 eV, the lowest energy that is looked at, so no onset is given. A clear window, in which it stays under 1 just above the plasmon, is looked for only where the plasmon lies under 5 eV.", "At 633 nm, depending on the polarisation, it reflects 65% along a, 64% along b and 67% along c, a contrast of 4 points by the unrounded values.", "The absorption of a small sphere of it in water has no strong, clear peak between 0.5 and 5 eV, but rises to 124 μm² per μm³ by 5 eV. The sphere's plasmon needs ε₁ near −3.5 and a small ε₂.", "From 0.85 eV to 1.80 eV, ε₁ is negative for one polarisation and positive for another, and that is the widest of several such stretches. But to count as hyperbolic it has to be larger in size than ε₂ in both, and no such range is 0.05 eV wide. Within that stretch it comes nearest at 1.56 eV, where ε is 9.1 + 31i along a, −14 + 33i along b and −18 + 45i along c."]}, "run_times": {"this_property": ["r²SCAN single point with independent-particle optics (14 atoms, 192 k-points, 205 bands, k·p interpolation between the k-points): 3.5 min on 4 vCPUs (AMD EPYC)."]}}